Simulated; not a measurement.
{"formula": "Ce2O3", "space_group": "P-3m1", "property": "relaxed structure and ground state", "method": {"name": "r²SCAN", "program": "dft", "in_general": "The crystal is relaxed with density functional theory in a plane-wave PAW code, using r²SCAN, a meta-GGA functional, with spin. DFT starts from a learned potential's guess (PET-MAD or PET-OMat) where that lies near the starting structure, and from the starting structure too where the guess goes far. A few collinear magnetic orders are tried wherever a moment survives, and the relaxation keeps the starting symmetry unless such an order lowers it. All this is at 0 K, for perfectly ordered crystals, without zero-point energy, spin–orbit coupling, a Hubbard U or long-range dispersion forces.", "caveats": ["A structure of 1926 has it in P321. This is the accepted one, in P-3m1."]}, "notes": ["r²SCAN leaves the 4f electron of trivalent Ce at the Fermi level, which can make an insulator a metal. A partly filled 4f shell has several states in r²SCAN, and a calculation can end in one that is up to 0.1 eV per atom above the lowest."], "caution": "Some of these results are doubtful; see the notes after them.", "values": {"volume_Å3_per_atom": 15.74, "density_g_per_cm3": 6.93, "formation_energy_eV_per_atom": -3.631, "cohesive_energy_eV_per_atom": 6.92, "band_gap_eV": 0.57, "least_direct_gap_eV": 0.57, "magnetic_order": "antiferromagnetic", "net_spin_moment_μB_per_formula_unit": 0.0, "largest_atomic_spin_moment_μB": 0.9}, "structure": {"cell": {"a": 3.87, "c": 6.067}, "sites": [["Ce", "2d", "1/3", "2/3", 0.2459], ["O", "1a", 0, 0, 0], ["O", "2d", "1/3", "2/3", 0.6454]], "relaxed_in": "r²SCAN", "starting_structure": "a calculated one from the Materials Project", "before_relaxation": {"space_group": "P-3m1", "cell": {"a": 3.871, "c": 5.896}, "sites": [["Ce", "2d", "1/3", "2/3", 0.2387], ["O", "1a", 0, 0, 0], ["O", "2d", "1/3", "2/3", 0.6489]]}}, "notes_on_the_results": {"notes": ["Relaxed Ce₂O₃: space group P-3m1, 5 atoms in the primitive cell, 15.74 Å³ per atom, 6.93 g/cm³", "Neighbours: Ce has 7 O (3 at 2.33, 1 at 2.42 and 3 at 2.69 Å). O1 has 6 Ce at 2.69 Å. O2 has 4 Ce (3 at 2.33 and 1 at 2.42 Å). The shortest Ce–Ce distance is 3.73 Å.", "Formation energy: −3.631 eV per atom, from fcc Ce (space group Fm-3m) and O₂ molecules.", "Magnetism: antiferromagnetic, with no net moment. Spins are opposed in all of the Ce–Ce pairs at 3.73 Å and in all at 3.81 Å. The spins form alternating (001) layers, 3.1 Å apart. The pairs that O bridges at over 140° are Ce–O–Ce at 5.37 Å (180°), all opposed. The moments within atomic spheres, whose radii are about 0.4 of each atom's shortest bond and so grow with it, are Ce ±0.90 μB.", "This is the lowest state found from 16 collinear starts. On the structure to which parallel spins first relaxed, rougher runs with fewer k-points give the states these energies in meV per Ce, by the share of Ce–Ce pairs that are opposed: 1/3 at 3.60 Å, 2/3 at 3.81 Å and 2/3 at 5.29 Å, −114; 1/3 at 3.60 Å, 1/3 at 3.81 Å and 2/3 at 5.29 Å, −113; 2/3 at 3.60 Å, 1/3 at 3.81 Å and 1/3 at 5.29 Å, −112; 1/3 at 3.60 Å, 1/3 at 3.81 Å and all at 5.29 Å, −82; parallel, 0; this order (all at 3.60 Å, all at 3.81 Å and all at 5.29 Å), +115. With each relaxed and with the full k-points, this state lies 2.9 meV per Ce below parallel spins. The order that is lowest in the list ends 2.4 meV per Ce above this one. The list leaves out further states, from −80 up. In the list, the states at 0 and +115 are metals.", "This order ends lower than in the list, after a relaxation that strains the crystal by up to 2.6% and shifts atoms by up to 0.04 Å.", "Parallel spins gain 132 meV per Ce on leaving the crystal's symmetry, under which the electrons share a degenerate level's orbitals equally. That comes from filling some of those orbitals rather than others, together with the distortion, and mostly from the filling if the atoms hardly move. The comparison of the orders allows for it.", "Spin–orbit coupling, which is left out here, splits an f shell's levels by itself, so the real crystal may have no such gain and no such distortion.", "The list is from before parallel spins gained 132 meV per Ce, so its differences hold much of that gain, and aren't couplings of the spins.", "Band gap (r²SCAN): 0.57 eV, direct, at K."]}, "run_times": {"this_calculation": ["r²SCAN single point, 17 runs: from 3 s (5 atoms, 288 k-points, light settings) to 89 s (5 atoms, 240 k-points, spin-polarised, light settings) on 4 vCPUs (AMD EPYC), summing to 8.6 min.", "r²SCAN single point, 10 runs (spin-polarised): from 19 s (20 atoms, 72 k-points, light settings) to 13 min (20 atoms, 288 k-points) on 16 vCPUs, summing to 32 min.", "r²SCAN relaxation, 8 runs (spin-polarised): from 26 s (5 atoms, 600 k-points, 8 steps) to 26 min (20 atoms, 288 k-points, 5 steps) on 16 vCPUs, summing to 71 min.", "r²SCAN relaxation (20 atoms, 288 k-points, spin-polarised, 4 steps): 17 min on 32 vCPUs (AMD EPYC).", "r²SCAN relaxation, with its SCF unconverged, 4 runs (spin-polarised): from 27 s (5 atoms, 480 k-points) to 3.6 min (20 atoms, 288 k-points) on 16 vCPUs (AMD EPYC), summing to 6.2 min.", "r²SCAN single point with band energies (5 atoms, 480 k-points, bands at 390 k-points, spin-polarised): 21 s on 16 vCPUs (AMD EPYC).", "r²SCAN single point with band energies, 2 runs (5 atoms, 480 k-points, spin-polarised): 48 s (bands at 23 k-points) and 48 s (bands at 9 k-points) on 4 vCPUs (AMD EPYC).", "Together these used 39 vCPU-hours."]}}